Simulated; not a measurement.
{"title": "HCl breaking its H–Cl bond, on bare Ru(10-10)", "sort": "an etchant's dissociation", "process": "chemical etching, by neutral molecules or atoms in a vacuum, with no ions, light or solvent", "equation": "the surface + HCl(g) → Cl (on 2 Ru) + H (on 3 Ru)", "notation": "A star marks an atom that is bound to the rest of the solid, a dot a dangling bond, and (g) one molecule or atom in the gas.", "surface": "bare Ru(10-10). The search for paths began from the prepared form, but the energies count from one that was found later, and that r²SCAN+rVV10 puts 0.06 eV lower (with the same bonds).", "molecules": ["HCl, hydrogen chloride"], "series": [{"series": "A molecule breaks one of its bonds on a bare surface (the surface: bare Ru(10-10))", "what_changes": "the etchant", "here": "HCl"}, {"series": "A molecule breaks one of its bonds on a bare surface (the etchant: HCl)", "what_changes": "the surface and its site", "here": "bare Ru(10-10)"}], "method": {"slab": "The slab was cut from the bulk crystal, with 8 atomic layers. The lowest 4 are held at the bulk's places. For this record DFT relaxed all but the 32 held atoms of the slab's 64 (Ru₆₄), in a periodic cell of 10.79 by 10.07 Å at 122° (0.92 nm²) that is 25 Å high.", "dft": "Plane-wave PAW DFT, with a cutoff of 510 eV (around which the plane waves fade out), a 3×3 mesh of k-points centred on Γ, Gaussian smearing of 0.2 eV and a dipole correction. Each gas is one molecule in a box, at the same cutoff. Structures were converged on r²SCAN+rVV10's own forces, to 0.03 eV/Å unless a doubt says otherwise, by our optimiser, in which a learned potential only chooses the next point. Each energy is then a single point with a search for lower electronic states, magnetic ones included. The values in rev-vdW-DF2 and RPBE are such single points on r²SCAN+rVV10's structures, and not those methods' own minima or saddles. RPBE has no dispersion term, so can put a state that dispersion binds, as it does a large adsorbed molecule, far too high.", "search": "Paths were searched with the potential PET-MAD (PET-MAD-S 1.6, learned from r²SCAN without spin), with D3(BJ) added. From 4 choices of reacting atoms it relaxed 80 poses with the bonds half made, tried to climb from 16 of them to saddles, and drove the bonds from 10 other starts, and found 10 paths, repeats included. One of the lowest paths was then tried in DFT. A lower path, or another reaction altogether, may exist. Any barrier between the gas and the path's start wasn't searched for in DFT. Beside those counts, a second search from 38 new starts, with another learned potential, offered DFT no further path. DFT also relaxed another form of the surface before the step, which another step's search on this surface had reached. The lowest product was sought from poses of the whole gas, and then by 395 relaxations in another learned potential, with the fragments set down at random sites or as in like cases' products. DFT relaxed 4 of the forms that those searches gave. The times that are listed leave out those searches' runs on the potentials.", "zero_point_terms": "They are harmonic, from the vibrations of 4 atoms at and around the reacting bonds, with all the others held.", "warnings": "The optimiser's points go through the program's interface for dynamics, which can warn of a trajectory's energy whenever the search jumps to an unrelated structure. A real change of electronic state at a given structure shows against its single point, and is then listed as a doubt."}, "known_errors": ["This sort of step hasn't been checked against measurements. Where 17 saddles from the same search were set against experiments, mostly for small molecules on silicon and metals, r²SCAN+rVV10's energy from the gas was off by 0.38 eV on average (70% of their mean size), and too low in 16. In a related check of 14 measured bonds of H, O, Cl and I atoms to metals, r²SCAN+rVV10 overbound by a mean 12% (28% in the four with a halogen), where RPBE erred by 5%.", "In a random 44 steps with a whole barrier, a harder search from another seed moved that by a mean 0.04 eV (3%), and lowered no highest saddle by over 0.05 eV, but in two it found only a barrier 0.3 or 0.5 eV (5 or 48%) higher. Of eight with a partial or stray path, it lowered one by 1.05 eV (75% of those barriers' mean). Of 11 with no barrier, it gave a saddle in one. ", "Energies are electronic ones, extrapolated to no smearing, with no zero-point, thermal or entropy terms and no spin–orbit coupling. They hold for this slab and coverage, and the slab's size wasn't varied for this case."], "doubts": ["Some of these results are doubtful; see the notes after them."], "reacting_bonds": {"mechanism_searched": "One H–Cl bond parts. The halves were drawn towards open atoms of the surface, but are free to end anywhere, or to part further.", "site_and_mechanism": "with Cl drawn to Ru and H to Ru", "bonds_to_break": ["Cl65–H66"], "pairs_that_the_search_drew_together": ["Ru57–Cl65", "Ru59–H66"]}, "outcome": "No barrier was found along this path. DFT followed it downhill to the reacted state. It starts 0.21 eV below the reactants apart, with the gas's nearest atom 3.2 Å from one of the surface's. The lowest product found is another form of Cl (on 2 Ru) + H (on 3 Ru).", "values": [{"quantity": "barrier from the path's start to its end", "definition": "No saddle was found, in r²SCAN+rVV10. The other methods didn't test that.", "eV": {"r²SCAN+rVV10": 0.0}}, {"quantity": "reaction energy", "definition": "The energy of the path's end less that of the reactants apart. It's negative where the step releases energy. The product is the minimum in which this path ends, and may not be the lowest.", "eV": {"r²SCAN+rVV10": -2.38, "rev-vdW-DF2": -2.2, "RPBE": -1.58}, "agreement": "The slab's 2 methods with dispersion agree on the sign, and span 0.18 eV, or 8% of r²SCAN+rVV10's value. RPBE, without dispersion, has the same sign as r²SCAN+rVV10.", "zero_point_term_to_add_eV": {"r²SCAN+rVV10": 0.0}}, {"quantity": "reaction energy to the lowest product found", "definition": "The energy of the same bond's splitting, to the lowest product of a separate search over sites and conformers, which a learned potential proposed and DFT relaxed. No path to that product was calculated. This case's series take this value. In it Cl65 is bonded to Ru63 and Ru57; H66 is bonded to Ru62, Ru64 and Ru49.", "eV": {"r²SCAN+rVV10": -2.5, "rev-vdW-DF2": -2.32, "RPBE": -1.72}, "agreement": "The slab's 2 methods with dispersion agree on the sign, and span 0.18 eV, or 7% of r²SCAN+rVV10's value. RPBE, without dispersion, has the same sign as r²SCAN+rVV10."}], "notes": ["In rev-vdW-DF2 the atoms' moments differ much from r²SCAN+rVV10's in the surface before the step and the path's end.", "In RPBE the atoms' moments differ much from r²SCAN+rVV10's in the surface before the step and the path's end."], "states": {"about": "All of these are r²SCAN+rVV10's, unless a key names another method. An atom's number is its place in the cell, and a bonded neighbour is any atom within about 1.3 times the sum of the covalent radii, which at a saddle can be a mere contact. Energies count from the surface before the step, with any arriving gas far away. Stiff vibrations are the harmonic ones above 1300 cm⁻¹, of the atoms around the reacting bonds alone. Atoms' moments are Hirshfeld's. Where a molecule has no bound empty level, its LUMO is a state of its box. A d band's centre is taken from 10 eV below the Fermi level to 5 eV above. The dipole is the whole cell's, and is positive where its positive end is on top.", "in_order": [{"state": "the surface before the step", "is": "a minimum", "bonded_neighbours_Å": {"Ru57": "8 Ru at 2.60 to 2.70", "Ru59": "8 Ru at 2.60 to 2.70"}, "bader_charges_e": {"Ru57": -0.05, "Ru59": -0.05}, "moments_muB": {"cell": 0.0, "Ru57": 0.77, "Ru59": -0.77}, "work_function_eV": 4.86, "d_band_centres_from_the_fermi_level_eV": {"Ru57": -1.68, "Ru59": -1.68}, "cell's_moment_by_method_muB": {"r²SCAN+rVV10": 0.0, "rev-vdW-DF2": 0.0, "RPBE": 0.0}, "dipole_e_Å": 0.01}, {"state": "the arriving gas", "is": "a molecule of HCl", "lengths_Å": {"Cl65–H66": 1.28}, "stiff_vibrations_per_cm": [2972], "bonded_neighbours_Å": {"Cl65": "H66 1.28", "H66": "Cl65 1.28"}, "bader_charges_e": {"Cl65": -0.29, "H66": 0.29}, "homo_lumo_gap_eV": {"r²SCAN+rVV10": 7.77}}, {"state": "the path's start", "is": "no minimum, but the point from which DFT's free relaxation began, as the potential's search placed it", "energy_eV": -0.21, "lengths_Å": {"Cl65–H66": 1.28, "Ru57–Cl65": 3.75, "Ru59–H66": 3.22}}, {"state": "the path's end", "is": "a minimum", "energy_eV": -2.38, "lengths_Å": {"Cl65–H66": 3.28, "Ru57–Cl65": 2.4, "Ru59–H66": 3.82}, "bonded_neighbours_Å": {"Ru57": "Cl65 2.40, 8 Ru at 2.59 to 2.75", "Ru59": "Cl65 2.39, 8 Ru at 2.61 to 2.74", "Cl65": "Ru59 2.39, Ru57 2.40", "H66": "Ru64 1.79, Ru49 1.94, Ru51 2.00"}, "bader_charges_e": {"Ru57": 0.14, "Ru59": 0.14, "Cl65": -0.49, "H66": -0.25, "sum over the atoms from the gas": -0.73}, "moments_muB": {"cell": 0.6, "Ru57": -0.5, "Ru59": 0.53, "Cl65": 0.0, "H66": 0.0}, "work_function_eV": 5.05, "dipole_e_Å": -0.09, "other_bonds_since_the_reactants": "Ru49–H66, Ru51–H66, Ru59–Cl65 and Ru64–H66 formed"}]}, "structures": {"about": "Positions in Å of the reacting groups and the atoms that hold them, with the vacuum along +z. The minima and saddles are r²SCAN+rVV10's. The slab is periodic in its plane, so two bonded atoms may be printed a cell apart.", "the path's start": "Ru49 4.05 5.32 13.01; Ru51 6.74 5.32 13.01; Ru57 5.40 7.45 13.72; Ru59 8.10 7.45 13.69; Ru64 5.40 3.19 13.69; Cl65 6.39 7.77 17.32; H66 7.48 7.29 16.85", "the path's end": "Ru49 4.03 5.33 13.02; Ru51 6.76 5.30 13.00; Ru57 5.41 7.48 13.74; Ru59 8.08 7.44 13.75; Ru64 5.39 3.15 13.68; Cl65 6.75 7.45 15.74; H66 5.36 4.82 14.34"}, "notes_on_the_results": {"doubts": ["In r²SCAN+rVV10 this slab is slightly lower with weak magnetic moments, which are probably an artefact of the functional.", "The program warned of the electronic state or energy of the lowest product (changed spin)."]}, "run_times": ["search for the step's paths with the learned potential PET-MAD and D3(BJ) (66 atoms): 573 s on 16 vCPUs (Intel Xeon).", "starts for a second search with the learned potential PET-MAD and D3(BJ) (66 atoms): 157 s on 8 vCPUs (AMD EPYC).", "searches for saddles and their ends with a learned potential, and not DFT (66 atoms): 52 s on one shared H100.", "r²SCAN+rVV10 relaxation, with the learned potential PET-MAD choosing the steps, 10 runs (64 to 66 atoms): 277 to 4,771 s each on 16 vCPUs (AMD EPYC 9755, Intel Xeon, Intel Xeon 6975P-C, Intel Xeon Platinum 8259CL).", "r²SCAN+rVV10 single point, with a search for lower electronic states, 14 runs (64 to 66 atoms): 1,931 to 6,992 s each on 16 vCPUs (AMD EPYC, AMD EPYC 9755, Intel Xeon, Intel Xeon 6975P-C, Intel Xeon Platinum 8488C).", "r²SCAN+rVV10 relaxation of a molecule in the DFT code, with the learned potential PET-MAD choosing the steps (2 atoms): 11 s on 8 vCPUs (AMD EPYC).", "r²SCAN+rVV10 single point of a molecule in the DFT code, with a search for lower electronic states (2 atoms): 14 s on 8 vCPUs (AMD EPYC).", "r²SCAN+rVV10 search for saddles and their ends in the DFT code, with the learned potential PET-MAD choosing the steps, 2 runs (66 atoms): 3,377 to 13,516 s each on 16 vCPUs (Intel Xeon).", "rev-vdW-DF2 single point, with a search for lower electronic states, 3 runs (64 to 66 atoms): 277 to 535 s each on 16 vCPUs (AMD EPYC, AMD EPYC 9755, Intel Xeon 6975P-C).", "RPBE single point, with a search for lower electronic states, 3 runs (64 to 66 atoms): 377 to 898 s each on 16 vCPUs (AMD EPYC, AMD EPYC 9755, Intel Xeon Platinum 8488C).", "rev-vdW-DF2 single point of a molecule in the DFT code, with a search for lower electronic states (2 atoms): 8 s on 8 vCPUs (AMD EPYC).", "RPBE single point of a molecule in the DFT code, with a search for lower electronic states (2 atoms): 5 s on 8 vCPUs (AMD EPYC).", "r²SCAN+rVV10 force constants by finite differences in the DFT code, 2 runs (64 to 66 atoms): 2,202 to 3,222 s each on 16 vCPUs (AMD EPYC 9755, Intel Xeon).", "r²SCAN+rVV10 force constants by finite differences in the DFT code (2 atoms): 21 s on 8 vCPUs (AMD EPYC)."]}